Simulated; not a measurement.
{"material": "AlN with In on 8.33% of the cation sites, as a (0001) film at -3% biaxial strain", "series": ["AlN with 4 X on cation sites, in a cell of 48 formula units, as a film at -3% strain: the element X changes", "AlN with 4 In on cation sites, in a cell of 48 formula units, as a film: the strain changes", "AlN with n In on cation sites, in a cell of 48 formula units, as a film at -3% strain: the number n changes"], "method": "Plane-wave PAW DFT in our DFT code, with static nuclei, in a neutral periodic cell of 48 formula units, Al44In4N48. Structures were searched with the learned potential PET-MAD, which also proposed the steps, and relaxed on r²SCAN+rVV10's forces at the k-point (¼, ¼, ¼). Values in r²SCAN, PBEsol and LDA are each relaxed again in that functional, on its own lattice, and HSE06's are single points on the r²SCAN+rVV10 structures. Energies, gaps and charges are taken on four k-points that include Γ, after a search for lower electronic states, which also tries spin in the main method, and in the others if the gap is narrow. A gap is between the last filled and the first empty level there, a defect's included. The smooth cutoff is centred at 570 eV, or 510 eV in HSE06. The film is a bulk cell with no surfaces, whose plane is held at this strain from the same composition's stress-free wurtzite phase (positive is tensile). Its height is free. The cations are in one fixed quasi-random arrangement. Coordinations are Hoppe's effective ones, with their weighted bond lengths. The layered structure is the wurtzite's own cell, relaxed with each column's mean buckling held at zero, so it needn't be a minimum. Two cells' levels are lined up by the mean electrostatic potential at their N atoms. There is no vibrational, surface or interface energy.", "known_errors": ["The checks against measurements give mean differences, for r²SCAN+rVV10 unless another method is named. Our marks were set beforehand. A value's is in brackets, and changes between compositions or stresses have to be within 50% of their size, with 80% going the right way.", "The lattice constant a, against AlScN and GaScN films: 0.8% off on 13 values (mark 1%); the changes are 31% off; 9 of 9 go the right way. This met our marks.", "The ratio c/a, against AlScN, AlBN, GaScN and ZnMgO films: 0.9% off on 20 values (mark 1.5%); the changes are 33% off; 12 of 12 go the right way. This met our marks.", "The HSE06 gap, against AlScN, AlBN, AlYN and ZnMgO films: 12% off on 13 values (mark 10%); the changes are 39% off; 7 of 8 go the right way. This missed our marks.", "The dopant's share past which rock salt is lower than wurtzite, against where it first appears in films: 33% off on 4 values (mark 25%). This missed our marks. It's 49% against 35 to 40% in AlScN, 37% against 58% in ZnMgO, and 19% against 30% in AlCrN.", "Other dopants weren't checked, nor the effects of vacancies or strain.", "VASP's r²SCAN+rVV10 differs by 1% on 7 energies (of 339 meV per formula unit on average).", "In undoped crystals, on 33 energies (of 350 meV per formula unit on average), the differences from the RPA are 3% for r²SCAN+rVV10, 5% for r²SCAN, 9% for PBEsol, 6% for LDA and 4% for HSE06.", "A doped cell's stress-free phases are searched twice, the second time harder. So a lower form may remain.", "Another quasi-random arrangement of the dopants changed 36 energies between phases by 5% on average, and 27 meV per formula unit at most."], "energy_over_the_wurtzite_phase_meV_per_formula_unit": {"layered hexagonal (held flat)": {"r²SCAN+rVV10": 731.4, "r²SCAN": 721.7, "PBEsol": 694.5, "LDA": 720.3, "HSE06": 722.1, "methods_agree_on_the_sign": "yes"}}, "lowest_of_these": {"r²SCAN+rVV10": "wurtzite", "r²SCAN": "wurtzite", "PBEsol": "wurtzite", "LDA": "wurtzite", "HSE06": "wurtzite"}, "changes": {"from": "AlN with In on 8.33% of the cation sites, as a (0001) film at 0% biaxial strain", "the layered hexagonal (held flat) phase's energy over the wurtzite phase's, in meV per formula unit": {"r²SCAN+rVV10": 258.3, "r²SCAN": 245.1, "PBEsol": 257.9, "LDA": 271.2, "HSE06": 253.5, "methods_agree_on_the_sign": "yes"}, "the wurtzite phase's gap, in eV": {"r²SCAN+rVV10": 0.25, "r²SCAN": 0.25, "PBEsol": 0.22, "LDA": 0.22, "HSE06": 0.27, "methods_agree_on_the_sign": "yes"}, "the wurtzite phase's last filled and first empty levels, in eV": {"HSE06": [-0.11, 0.16]}}, "phases": {"wurtzite": {"search": "PET-MAD relaxed 17 starts, of which 17 kept this phase, and r²SCAN+rVV10 refined 1.", "r²SCAN+rVV10": {"a_A": 3.044, "c_A": 5.119, "c_over_a": 1.682, "mean_u": 0.3728, "least_and_most_buckling_of_a_column_A": [0.55, 0.7], "volume_per_cation_site_A3": 20.54, "by_element": {"Al": {"coordination": 4.0, "bond_A": 1.866, "bader_charge_e": 2.5}, "In": {"coordination": 4.0, "bond_A": 2.077, "bader_charge_e": 1.55}, "N": {"coordination": 3.9, "bond_A": 1.874, "bader_charge_e": -2.42}}, "mean_stress_in_the_plane_GPa": -15.6}, "r²SCAN": {"a_A": 3.048, "c_A": 5.125}, "PBEsol": {"a_A": 3.052, "c_A": 5.135}, "LDA": {"a_A": 3.028, "c_A": 5.096}, "gap_eV": {"r²SCAN+rVV10": 4.26, "r²SCAN": 4.27, "PBEsol": 3.58, "LDA": 3.82, "HSE06": 5.06}}, "layered hexagonal (held flat)": {"r²SCAN+rVV10": {"a_A": 3.044, "c_A": 4.984, "c_over_a": 1.637, "mean_u": 0.5, "least_and_most_buckling_of_a_column_A": [0.0, 0.0], "volume_per_cation_site_A3": 20.0, "by_element": {"Al": {"coordination": 3.2, "bond_A": 1.768, "bader_charge_e": 2.51}, "In": {"coordination": 3.1, "bond_A": 1.973, "bader_charge_e": 1.59}, "N": {"coordination": 3.2, "bond_A": 1.777, "bader_charge_e": -2.44}}, "mean_stress_in_the_plane_GPa": -45.5}, "r²SCAN": {"a_A": 3.048, "c_A": 5.092}, "PBEsol": {"a_A": 3.052, "c_A": 4.807}, "LDA": {"a_A": 3.028, "c_A": 4.742}, "gap_eV": {"r²SCAN+rVV10": 3.29, "r²SCAN": 3.04, "PBEsol": 2.97, "LDA": 3.22, "HSE06": 4.04}, "last_filled_and_first_empty_levels'_shifts_from_the_wurtzite_phase_eV": {"HSE06": [0.84, -0.18]}}}, "r²SCAN+rVV10_structure_of_the_wurtzite_phase": {"cell_A": [[9.132, 0.0, 0.0], [0.0, 10.545, 0.0], [0.0, 0.0, 10.238]], "fractional_positions": {"Al": "0.9988 0.0016 0.9995; 0.1654 0.2501 0.9996; 0.0013 0.1669 0.2492; 0.1626 0.4163 0.2463; 0.9958 0.9997 0.4986; 0.1620 0.2511 0.4988; 0.9999 0.1668 0.7485; 0.1609 0.4162 0.7549; 0.9982 0.5006 0.9994; 0.1646 0.7498 0.0005; 0.0021 0.6669 0.2489; 0.1634 0.9162 0.2447; 0.9952 0.4991 0.4995; 0.1617 0.7517 0.4982; 0.0013 0.6656 0.7488; 0.1617 0.9158 0.7550; 0.3326 0.0001 0.9995; 0.5007 0.2465 0.0056; 0.3306 0.1688 0.2462; 0.5022 0.4118 0.2458; 0.5047 0.2471 0.4940; 0.3312 0.1652 0.7540; 0.3301 0.5020 0.0062; 0.4990 0.7509 0.9961; 0.3303 0.6717 0.2470; 0.4999 0.9196 0.2449; 0.5021 0.7530 0.5052; 0.3292 0.6729 0.7546; 0.5024 0.9166 0.7552; 0.6683 0.0004 0.9991; 0.8335 0.2495 0.9987; 0.6690 0.1646 0.2491; 0.8364 0.4123 0.2497; 0.6719 0.9980 0.4985; 0.8336 0.2487 0.4984; 0.6681 0.1619 0.7479; 0.8372 0.4153 0.7498; 0.6702 0.4994 0.0019; 0.8361 0.7518 0.9952; 0.8368 0.9197 0.2483; 0.6740 0.4974 0.5022; 0.8366 0.7511 0.5049; 0.6698 0.6691 0.7493; 0.8352 0.9176 0.7495", "In": "0.3326 0.0002 0.5027; 0.5014 0.4127 0.7581; 0.3324 0.5011 0.4974; 0.6669 0.6686 0.2548", "N": "0.0004 0.0035 0.1837; 0.1650 0.2510 0.1833; 0.9989 0.1646 0.4361; 0.1474 0.4104 0.4280; 0.0004 0.0011 0.6853; 0.1673 0.2508 0.6866; 0.9999 0.1671 0.9341; 0.1654 0.4169 0.9402; 0.9978 0.5012 0.1843; 0.1646 0.7499 0.1839; 0.9980 0.6644 0.4362; 0.1486 0.9113 0.4275; 0.9999 0.4994 0.6855; 0.1645 0.7530 0.6850; 0.0008 0.6657 0.9337; 0.1643 0.9163 0.9398; 0.3309 0.0019 0.1870; 0.5009 0.2446 0.1882; 0.3312 0.1840 0.4284; 0.5193 0.4104 0.4305; 0.3312 0.9970 0.7079; 0.4990 0.2312 0.6775; 0.3333 0.1682 0.9390; 0.4988 0.4159 0.9614; 0.3328 0.5013 0.1934; 0.4855 0.7584 0.1767; 0.3342 0.6871 0.4300; 0.5174 0.9107 0.4281; 0.3167 0.5091 0.7005; 0.4987 0.7509 0.6911; 0.3315 0.6674 0.9387; 0.5015 0.9182 0.9386; 0.6689 0.9996 0.1839; 0.8351 0.2474 0.1850; 0.6703 0.1627 0.4345; 0.8342 0.4139 0.4349; 0.6679 0.9962 0.6851; 0.8326 0.2491 0.6853; 0.6662 0.1670 0.9346; 0.8339 0.4155 0.9347; 0.6706 0.4854 0.1824; 0.8497 0.7589 0.1781; 0.6683 0.6658 0.4589; 0.8342 0.9141 0.4349; 0.6823 0.5059 0.6841; 0.8371 0.7523 0.6896; 0.6674 0.6662 0.9371; 0.8338 0.9185 0.9340"}}, "run_times": ["one phase's search with PET-MAD, and its r²SCAN+rVV10 relaxations in our DFT code (96 atoms): 124 s on 4 vCPUs (AMD EPYC).", "one phase's search with PET-MAD, and its r²SCAN+rVV10 relaxations in our DFT code (96 atoms): 125 s on 8 vCPUs (AMD EPYC).", "one phase's r²SCAN+rVV10 relaxations in our DFT code as a clamped film, with starts and steps from PET-MAD (96 atoms): 128 s on 8 vCPUs (AMD EPYC).", "one route's r²SCAN+rVV10 relaxations and elastic bands in our DFT code, with starts and steps from PET-MAD (96 atoms): 2,530 s on 8 vCPUs (Intel Xeon).", "r²SCAN+rVV10 single points in our DFT code, with a search for lower electronic states and Bader charges (96 atoms): 270 s on 8 vCPUs (Intel Xeon).", "the phases, bands and saddle relaxed again in r²SCAN, in our DFT code, with steps from PET-MAD (96 atoms): 1,765 s on 8 vCPUs (Intel Xeon).", "r²SCAN single points in our DFT code, with a search for lower electronic states (96 atoms): 96 s on 8 vCPUs (Intel Xeon).", "the phases, bands and saddle relaxed again in PBEsol, in our DFT code, with steps from PET-MAD (96 atoms): 504 s on 8 vCPUs (Intel Xeon).", "PBEsol single points in our DFT code, with a search for lower electronic states (96 atoms): 102 s on 8 vCPUs (Intel Xeon).", "the phases, bands and saddle relaxed again in LDA, in our DFT code, with steps from PET-MAD (96 atoms): 474 s on 8 vCPUs (Intel Xeon).", "LDA single points in our DFT code, with a search for lower electronic states (96 atoms): 39 s on 8 vCPUs (Intel Xeon).", "HSE06 single points in our DFT code, with a search for lower electronic states (96 atoms): 1,093 s on 16 vCPUs (Intel Xeon)."]}